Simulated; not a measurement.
{"formula": "Cd5TeSe4", "space_group": "P3m1", "property": "Seebeck coefficient against doping and temperature", "of": {"carriers": "electrons"}, "method": {"name": "Boltzmann equation at a constant relaxation time, on r²SCAN's bands with spin–orbit coupling and without rVV10", "program": "The DFT code and BoltzTraP2 26.3.1", "known_error": "In our tests on 18 doped crystals with gaps under 1 eV in r²SCAN, it missed 76 measured coefficients by 24 μV/K in the median, and nine in ten by under 100. Our checks add no k-points between the lines that a note describes, so a value can occasionally be off by several times what they show, above all where many bands cross near an edge, as in a supercell."}, "notes": ["The undoped values hang on the gap, and the coefficient above all on the assumption that electrons and holes have the same relaxation time. At 300 K they hold only for a perfect crystal, since a real one's defects can outnumber so few carriers.", "Each mass is that of one parabolic band with as many electrons and the same conductivity or Seebeck coefficient. Those are of the electrons alone, and count the undoped crystal's own among them.", "The values without an axis are for grains of all orientations side by side.", "While one sign of carrier conducts, the coefficient depends on how the relaxation time changes with energy, and not on its length. The second set of values has scattering in proportion to the density of states, which in doped crystals missed measurements by more, nearly always falling short, and sometimes had the wrong sign.", "Doping only moves the Fermi level in the static crystal's bands, which is crude at 10²¹ per cm³. Phonon drag and polarons are left out, and whether the crystal can be so doped or so heated isn't calculated.", "The remaining notes are on the crystal's structure and ground state.", "The ground state's band edges weren't searched for again with spin–orbit coupling, so its gap with that may be too wide. The ground state's two gaps alone don't show whether spin–orbit coupling has inverted the bands.", "With spin–orbit coupling a gap in r²SCAN+rVV10 is usually too narrow, unless the bands are inverted, so it needn't be nearer the real one than the gap without."], "caution": "Some of these results are doubtful; see the notes after them.", "structure": {"cell": {"a": 4.374, "c": 35.711}, "sites": [["Cd", "1a", 0, 0, 0], ["Cd", "1a", 0, 0, 0.1949], ["Cd", "1a", 0, 0, 0.3898], ["Cd", "1a", 0, 0, 0.5847], ["Cd", "1a", 0, 0, 0.7922], ["Cd", "1b", "1/3", "2/3", 0.0975], ["Cd", "1b", "1/3", "2/3", 0.2923], ["Cd", "1b", "1/3", "2/3", 0.4872], ["Cd", "1b", "1/3", "2/3", 0.6817], ["Cd", "1b", "1/3", "2/3", 0.8895], ["Te", "1a", 0, 0, 0.7133], ["Te", "1a", 0, 0, 0.921], ["Se", "1a", 0, 0, 0.1207], ["Se", "1a", 0, 0, 0.3155], ["Se", "1a", 0, 0, 0.5104], ["Se", "1b", "1/3", "2/3", 0.0233], ["Se", "1b", "1/3", "2/3", 0.2181], ["Se", "1b", "1/3", "2/3", 0.413], ["Se", "1b", "1/3", "2/3", 0.6078], ["Se", "1b", "1/3", "2/3", 0.8156]], "relaxed_in": "r²SCAN+rVV10", "starting_structure": "a calculated one from the Alexandria database"}, "values": {"net_doping_per_cm3": [1e+18, 1e+19, 1e+20, 1e+21], "seebeck_coefficient_microvolt_per_K": {"300 K": [-201, -64, null, null], "600 K": [-215, -117, null, null], "900 K": [-146, -152, null, null]}, "seebeck_coefficient_with_scattering_by_density_of_states_microvolt_per_K": {"300 K": [-149, -27, null, null], "600 K": [-196, -66, null, null], "900 K": [-165, -99, null, null]}, "seebeck_coefficient_by_axis_microvolt_per_K": {"a": {"300 K": [-201, -70, null, null], "600 K": [-200, -127, null, null], "900 K": [-121, -158, null, null]}, "c": {"300 K": [-200, -51, null, null], "600 K": [-250, -92, null, null], "900 K": [-224, -135, null, null]}}, "conductivity_over_relaxation_time_1e18_per_ohm_m_s": {"300 K": [0.26, 2.1, null, null], "600 K": [0.31, 1.9, null, null], "900 K": [0.7, 1.8, null, null]}, "conductivity_over_relaxation_time_by_axis_1e18_per_ohm_m_s": {"a": {"300 K": [0.26, 2.1, null, null], "600 K": [0.33, 2.0, null, null], "900 K": [0.79, 2.0, null, null]}, "c": {"300 K": [0.26, 2.0, null, null], "600 K": [0.28, 1.6, null, null], "900 K": [0.51, 1.4, null, null]}}, "undoped_seebeck_coefficient_microvolt_per_K": {"300 K": -240, "600 K": -154, "900 K": -125}, "undoped_seebeck_coefficient_with_scattering_by_density_of_states_microvolt_per_K": {"300 K": -392, "600 K": -225, "900 K": -171}, "undoped_seebeck_coefficient_by_axis_microvolt_per_K": {"a": {"300 K": -150, "600 K": -104, "900 K": -92}, "c": {"300 K": -494, "600 K": -304, "900 K": -238}}, "undoped_conductivity_over_relaxation_time_1e18_per_ohm_m_s": {"300 K": 0.0099, "600 K": 0.19, "900 K": 0.63}, "undoped_conductivity_over_relaxation_time_by_axis_1e18_per_ohm_m_s": {"a": {"300 K": 0.011, "600 K": 0.22, "900 K": 0.73}, "c": {"300 K": 0.0078, "600 K": 0.15, "900 K": 0.43}}, "undoped_carriers_of_each_sign_per_cm3": {"300 K": 2.9e+16, "600 K": 6.9e+17, "900 K": 2.7e+18}, "fermi_level_above_the_conduction_band_bottom_eV": {"300 K": [0.02, 0.15, null, null], "600 K": [-0.02, 0.13, null, null], "900 K": [-0.02, 0.1, null, null]}, "conductivity_mass_in_electron_masses": {"300 K": [0.11, 0.14, null, null], "600 K": [0.13, 0.15, null, null], "900 K": [0.15, 0.17, null, null]}, "seebeck_mass_in_electron_masses": {"300 K": [0.097, 0.1, null, null], "600 K": [0.1, 0.1, null, null], "900 K": [0.11, 0.11, null, null]}, "highest_power_factor_over_relaxation_time_1e10_W_per_m_K2_s": {"300 K": 1.1, "600 K": 2.7, "900 K": 4.9}, "doping_at_that_power_factor_per_cm3": {"300 K": 2e+18, "600 K": 6e+18, "900 K": 8e+19}, "seebeck_coefficient_at_that_power_factor_microvolt_per_K": {"300 K": -139, "600 K": -145, "900 K": -72}, "with_a_coefficient_of_at_least_100_microvolt_per_K": {"highest_power_factor_over_relaxation_time_1e10_W_per_m_K2_s": {"900 K": 4.4}, "doping_at_that_power_factor_per_cm3": {"900 K": 3e+19}, "seebeck_coefficient_at_that_power_factor_microvolt_per_K": {"900 K": -101}}, "gap_of_these_bands_eV": 0.22}, "ground_state": {"method": "r²SCAN+rVV10", "program": "dft", "energy_above_hull_meV_per_atom": 12, "magnetic_order": "none"}, "notes_on_the_results": {"notes": ["The undoped crystal's own electrons and holes change the coefficient by 10 μV/K or more up to 10¹⁸ per cm³ at 600 K and up to 10¹⁹ at 900 K, and the second set's often at heavier doping and lower temperature too. Those values hang on the gap, and on giving electrons and holes the same relaxation time. r²SCAN usually makes a gap too narrow. HSE06 gives these bands a gap of 0.58 eV.", "The bands have a gap of 0.22 eV, against a gap of 0.48 eV without spin–orbit coupling.", "The sums count the calculated bands' states within 1.2 eV of the band edges, with BoltzTraP2's limit on the Fermi function's argument (fd._FD_XMAX) set to 60. For the second set, our script finds the mean squared velocity at each energy in bins of 0.005 meV, on up to eight randomly shifted k-meshes.", "BoltzTraP2 interpolated the bands from 225 k-points that symmetry leaves distinct, and misses further points near the edges by about 1 meV. The crystal's lattice planes lie up to 35.7 Å apart, so each k-point near a band edge was put on a line of 16 across the zone, at right angles to those planes. As a check, the sums were repeated with lines of half as many, and with a Fourier series that is smoother from one line to the next, and on a coarser mesh of the interpolated bands, each time with other random shifts. That changes the given tables of Seebeck coefficients and conductivities by 1% or less, with a coefficient's size taken as at least 86 μV/K and at most 500.", "A null Seebeck coefficient at one doping is where the Fermi level would lie over 0.5 eV beyond the gap, which wasn't calculated.", "The highest power factor is sought among the dopings of 10¹⁷ to 10²¹ per cm³ that give the coefficient the carriers' own sign, and leave the Fermi level within 0.5 eV of the gap. At 900 K its coefficient is under 100 μV/K in size, so the carriers' own conduction of heat would leave a poor thermoelectric.", "The remaining notes are on the crystal's structure and ground state.", "In r²SCAN+rVV10, a gap as narrow as this crystal's is often half the real one, or less."]}, "run_times": {"this_property": ["r²SCAN single point, 2 runs (20 atoms): 15 s (27 k-points) and 1.8 min (144 k-points) on 4 vCPUs (AMD EPYC).", "r²SCAN single point with band energies, 2 runs (20 atoms, 49 k-points): 24 s (bands at 6 k-points) and 2.2 min (bands at 37 k-points) on 4 vCPUs.", "r²SCAN+SOC single point with band energies, 4 runs (20 atoms, 49 k-points): from 60 s (bands at 3 k-points) to 2.7 min (bands at 30 k-points) on 16 vCPUs (Intel Xeon), summing to 6.8 min.", "r²SCAN+SOC single point with band energies, 2 runs (20 atoms, 49 k-points, bands at 93 k-points): 3.3 to 4.8 min each on 16 vCPUs (Intel Xeon).", "BoltzTraP2, band interpolation and Boltzmann transport, 4 runs (20 atoms, 26 bands): from 34 s (121 irreducible k-points) to 2.0 min (225 irreducible k-points) on 4 vCPUs (Intel Xeon), summing to 5.9 min.", "Together these used 4.7 vCPU-hours."]}}